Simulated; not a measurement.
{"formula": "Ag5GeO4", "space_group": "P2_1/c", "property": "electric field gradients and quadrupole couplings", "method": {"name": "r²SCAN", "program": "dft", "known_error": "In our tests on 74 crystals, 83 quadrupole couplings of various elements lay typically 10% from the measured ones, and within 25% four times in five, though small ones can be far off."}, "notes": ["The gradients are for atoms at rest. Vzz is the tensor's principal value of largest size. A coupling is the size of eQVzz/h, for the isotope's tabulated quadrupole moment Q (Stone, IAEA, INDC(NDS)-0833, 2021). A site's number counts its element's sites in the structure's order.", "The remaining notes are on the crystal's structure and ground state.", "r²SCAN puts Cu's and Ag's filled d levels too high, so such a compound's gap is typically 0.8 to 1.5 eV too narrow, and can close."], "caution": "Some of these results are doubtful; see the notes after them.", "values": {"sites": {"Ag1": {"Vzz_1e21_V_per_m2": 10.0, "asymmetry": 0.81}, "Ag2": {"Vzz_1e21_V_per_m2": 5.97, "asymmetry": 0.96}, "Ag3": {"Vzz_1e21_V_per_m2": 10.1, "asymmetry": 0.5}, "Ag4": {"Vzz_1e21_V_per_m2": -5.1, "asymmetry": 0.83}, "Ag5": {"Vzz_1e21_V_per_m2": 13.3, "asymmetry": 0.87}, "Ge": {"Vzz_1e21_V_per_m2": 2.05, "asymmetry": 0.22, "isotope": "73Ge", "quadrupole_coupling_size_MHz": 9.71, "highest_NQR_line_MHz": 1.61}, "O1": {"Vzz_1e21_V_per_m2": 6.76, "asymmetry": 0.16, "Vzz_axis": "at 14° to its shortest bond (to Ge)", "isotope": "17O", "quadrupole_coupling_size_MHz": 4.19, "highest_NQR_line_MHz": 1.25}, "O2": {"Vzz_1e21_V_per_m2": 5.3, "asymmetry": 0.7, "Vzz_axis": "at 15° to its shortest bond (to Ge)", "isotope": "17O", "quadrupole_coupling_size_MHz": 3.28, "highest_NQR_line_MHz": 0.912}, "O3": {"Vzz_1e21_V_per_m2": -5.68, "asymmetry": 0.96, "Vzz_axis": "at 88° to its shortest bond (to Ge)", "isotope": "17O", "quadrupole_coupling_size_MHz": 3.51, "highest_NQR_line_MHz": 0.935}, "O4": {"Vzz_1e21_V_per_m2": 6.59, "asymmetry": 0.44, "Vzz_axis": "towards a neighbouring Ge", "isotope": "17O", "quadrupole_coupling_size_MHz": 4.08, "highest_NQR_line_MHz": 1.18}}}, "structure": {"cell": {"a": 6.431, "b": 9.896, "c": 11.027, "beta": 123.98}, "sites": [["Ag", "4e", 0.0716, 0.0843, 0.4106], ["Ag", "4e", 0.2003, 0.6219, 0.4252], ["Ag", "4e", 0.3237, 0.094, 0.8023], ["Ag", "4e", 0.3473, 0.125, 0.0584], ["Ag", "4e", 0.4007, 0.6443, 0.1175], ["Ge", "4e", 0.2468, 0.6133, 0.7587], ["O", "4e", 0.0817, 0.7092, 0.5957], ["O", "4e", 0.1141, 0.6406, 0.861], ["O", "4e", 0.2198, 0.0624, 0.2227], ["O", "4e", 0.4327, 0.1553, 0.6424]], "relaxed_in": "r²SCAN", "starting_structure": "a measured one from the Crystallography Open Database"}, "ground_state": {"method": "r²SCAN", "program": "dft", "energy_above_hull_meV_per_atom": 0, "magnetic_order": "none"}, "notes_on_the_results": {"notes": ["By Löwdin's projections, O1's p orbital along the axis of Vzz holds 1.57 electrons, and the two across it 1.76 each on average; O3's p orbital along the axis of Vzz holds 1.80 electrons, and the two across it 1.65 each on average; O4's p orbital along the axis of Vzz holds 1.59 electrons, and the two across it 1.77 each on average. These counts move charge from anions to cations, so they compare only between sites with like neighbours, and to about 0.03 electron. In our tests an imbalance of under 0.2 electron followed the gradient poorly.", "Where the asymmetry is near 1, Vzz's sign and axis say little."]}, "run_times": {"this_property": ["r²SCAN single point with electric field gradients (40 atoms, 72 k-points): 35 s on 16 vCPUs (AMD EPYC).", "r²SCAN single point (40 atoms, 72 k-points): 45 s on 16 vCPUs (AMD EPYC).", "Together these used 21 vCPU-minutes."]}}